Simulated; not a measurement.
{"formula": "Mg5Ag12Al2", "space_group": "C2/m", "property": "orbital make-up of the electronic states", "method": {"name": "r²SCAN, with Löwdin's projections of the states", "program": "our DFT code", "known_error": "In our tests on 61 crystals, our DFT code and VASP agreed within 0.05 eV on a centre and 1 point on a share nine times in ten, but another choice of orbitals often changes a share by 10 to 60% of itself, and typically moves a centre by 0.1 eV, or by 0.3 for an early metal's d and 0.7 for a metal's p."}, "notes": ["Our DFT code projects the states on free atoms' orbitals, made orthogonal by Löwdin's method, and our own script averages over energy, so counts and shares are approximate.", "A shell's centre is the mean energy of the middle 80% of its filled states, over all its element's atoms, and its marks are the means around their 10% and 90% points. Its count includes its share of the bonds, so a formally empty shell has one too.", "Energies are from the Fermi level, and states are counted down to −12 eV, or −17 for Al 3p. A shell may have gaps between its marks, so its centre is a mean and needn't be a level. Weight in a distant band can pull a mark far out, and the centre too.", "Densities of states are of both spins, and are converged to about 5%, except beside narrow peaks and in dips. Those at the Fermi level are averaged over about 0.1 eV, so beside a steep edge they take in its tail."], "caution": "Some of these results are doubtful; see the notes after them.", "structure": {"cell": {"a": 13.199, "b": 7.683, "c": 6.714, "beta": 90.37}, "sites": [["Mg", "2a", 0, 0, 0], ["Mg", "4i", 0.2396, 0, 0.0687], ["Mg", "4i", 0.3024, 0, 0.5145], ["Ag", "4i", 0.0937, 0, 0.3907], ["Ag", "4i", 0.4443, 0, 0.1877], ["Ag", "8j", 0.1222, 0.2995, 0.1583], ["Ag", "8j", 0.1557, 0.1863, 0.7415], ["Al", "4h", 0, 0.3005, 0.5]], "relaxed_in": "r²SCAN", "starting_structure": "a calculated one from the Alexandria database"}, "values": {"filled_shells": {"Ag 4d": {"electrons_per_atom": 9.9, "centre_eV": -5.2, "lower_mark_eV": -6.3, "upper_mark_eV": -4.1}, "Al 3p": {"electrons_per_atom": 2.9, "centre_eV": -3.24, "lower_mark_eV": -6.6, "upper_mark_eV": -0.5}}, "states_at_the_fermi_level_per_eV_per_atom": 0.27, "mean_states_per_eV_per_atom_in_ranges_from_the_fermi_level": {"−1.5 to 0 eV": 0.3, "−0.3 to 0 eV": 0.29, "0 to 0.3 eV": 0.25, "0 to 1.5 eV": 0.24}, "shares_at_the_fermi_level_percent": {"Al 3p": 22, "Ag 4d": 8, "the rest": 69}, "states_at_the_fermi_level_per_eV_per_atom_of_its_element": {"Ag 4d": 0.035, "Al 3p": 0.57}}, "ground_state": {"method": "r²SCAN", "program": "our DFT code", "energy_above_hull_meV_per_atom": 52, "magnetic_order": "none"}, "notes_on_the_results": {"notes": ["Within 1.5 eV of the Fermi level the density of states, per eV and atom and averaged over about 0.1 eV, is highest (0.33) at +1.45 eV. Within 1.5 eV of the Fermi level it is lowest (0.20) at +0.90 eV.", "The rest of the states lies in shells that aren't named, such as most elements' outer s, or in no orbital, as between the atoms. At the Fermi level it is so large that the named shells are a poor description. Most metals' empty p shells aren't projected on, so their neighbours' counts and shares take in part of that weight."]}, "run_times": {"this_property": ["Our DFT code, r²SCAN single point with density of states (19 atoms, 6×6×6 k-mesh, 10×10×10 k-mesh for the density of states): 2.2 min on 16 vCPUs (Intel Xeon)."]}}